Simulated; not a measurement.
{"formula": "BP", "space_group": "F-43m", "property": "a dopant's or impurity's charge states, levels and formation energy", "of": {"defect": "Ru on B's site"}, "series": ["Guests on B's site in BP (F-43m)", "Ru on B's site in different crystals"], "results": {"r²SCAN": {"method": {"name": "r²SCAN supercell at one k-point, searched from several starting structures in PBEsol, corrected for its size, and set against HSE06's band edges, with the energies of the states that are stable or nearly so from a larger supercell of 128 atoms at four k-points", "program": "VASP 6.6.1 for the supercells and the alignment of the band edges, and our DFT code for the host's permittivities, gap in HSE06 and competing phases, with our own scripts for the search, the relaxations and the size correction", "known_error": "As it's run here, against 33 measured levels of 4d and 5d metals on a site (21 in Si or Ge), this method was 0.18 eV off on average, or 14% of the gap (35% at worst), and mostly too high, where guessing mid-gap is 26% off. Any that it didn't find in the gap (5) count as at its edge. That passed our mark. The tests of the method as it's run here weren't blind: the calculation, and our rules for which values count, were refined after results on those cases had been seen, though nothing was fitted to them. Formation energies were checked only for 8 interstitial 3d metals in Si, and were 0.43 eV (16%) from measured ones on average, and mostly too low.", "formation_energies": "They are VASP's, all lowered by 0.11 eV, which is our DFT code's difference from it on single points at a charge of +1, each with its own elements. That is because VASP's PAW files here are lighter."}, "values": {"host_band_gap_in_HSE06_eV": 1.96, "stable_charges": [1, 0, -1], "transition_levels": [{"charges": "+1/0", "above_valence_band_eV": 1.27, "below_conduction_band_eV": 0.69}, {"charges": "0/-1", "above_valence_band_eV": 1.76, "below_conduction_band_eV": 0.2}], "formation_energy_with_fermi_level_at_valence_band_top_eV": {"+1": 2.23, "0": 3.5, "-1": 5.27, "-2": 8.07}, "formation_energy_with_fermi_level_in_mid_gap_eV": 3.21, "growth_for_these_energies": {"favours_the_defect": "most", "chemical_potentials_from_elements_at_0_K_eV": {"Ru": -0.66, "B": -0.26}, "in_equilibrium_with": ["solid B₆P from the Materials Project", "solid RuP₂ from the Materials Project"]}, "unpaired_electrons": {"+1": 0, "0": 1, "-1": 0}, "capture_of_a_carrier": {"check_of_the_relaxation_energy": {"method": "r²SCAN in VASP, on its own structures, corrected for each cell's size", "in_the_first_supercell_at_one_k_point_eV": 0.28, "in_128_atoms_with_four_k_points_eV": 0.22, "note": "If the defect's level is nearly degenerate, those four can hide a real Jahn–Teller distortion, and that cell's value may itself be too low."}, "charge_before": 0, "captures": "hole", "zero_phonon_line_eV": 1.27, "relaxation_energy_eV": 0.28, "mean_phonon_energy_meV": 42, "huang_rhys_factor": 6.7, "classical_barrier_to_nonradiative_capture_eV": 0.85, "emission_peak_if_radiative_eV": 0.98, "emission_width_at_300_K_eV": 0.31}}, "bader_charges": {"method": "Bader's partition of r²SCAN's density in our DFT code, on VASP's structures and spins, in units of e. They are usually much smaller than formal charges.", "by_the_cell's_charge": {"+1": {"guest": -0.08, "atom_that_it_replaces": 0.67, "nearest_neighbours": [{"element": "P", "count": 4, "mean_charge": -0.54, "in_the_perfect_crystal": -0.67}]}, "0": {"guest": -0.14, "atom_that_it_replaces": 0.67, "nearest_neighbours": [{"element": "P", "count": 4, "mean_charge": -0.52, "in_the_perfect_crystal": -0.67}]}, "−1": {"guest": -0.19, "atom_that_it_replaces": 0.67, "nearest_neighbours": [{"element": "P", "count": 4, "mean_charge": -0.48, "in_the_perfect_crystal": -0.67}]}}}, "second_code": {"method": "Our DFT code repeated the stable states in r²SCAN as single points on VASP's structures and spins, with its own PAW files and its own energies of the elements. It then searched each for a lower electronic state, with the spin free and the atoms held. The structures, the band edges, any change in a larger supercell and any hydrogen-like estimate are taken from the first calculation, so those aren't checked.", "levels_above_valence_band": {"(+1/0)": {"VASP_eV": 1.27, "dft_eV": 1.26, "difference_as_percent_of_the_gap": -0.3}, "(0/−1)": {"VASP_eV": 1.76, "dft_eV": 1.74, "difference_as_percent_of_the_gap": -1.1}}, "formation_energy_from_the_elements_in_mid_gap": {"VASP_eV": 2.92, "dft_eV": 2.82, "difference_as_percent": -3.7}, "search_by_charge": {"+1": "It found no state more than 0.05 eV lower.", "0": "It found no state more than 0.05 eV lower.", "−1": "It found no state more than 0.05 eV lower."}}, "g0w0": {"method": "Our DFT code ran G₀W₀ from r²SCAN, without spin–orbit coupling, on the host's own cell, with a k-mesh of 5×5×5, and on the defect's closed shells, with the supercell's 54 sites and one k-point. A closed shell's quasiparticle gives the level with the atoms held, and our own code corrects that for the cell's size, taking its charge as a point. VASP's energy of the relaxation that follows is added where an electron leaves, and subtracted where one arrives. A level that takes several electrons at once is the mean of its steps. These levels weren't converged in the cell's size or checked against measurements, and a d or f level can depend strongly on the functional from which G₀W₀ starts.", "host's_gap_eV": 2.15, "levels": {"(+1/0)": {"r²SCAN's_level_as_percent_of_HSE06's_gap": 65, "G₀W₀'s_level_above_its_valence_band_eV": 1.26, "as_percent_of_its_gap": 59, "steps": [{"from_charge": 1, "to_charge": 0, "G₀W₀'s_level_with_the_atoms_held_eV": 1.39, "r²SCAN's_relaxation_energy_eV": 0.28, "change_in_a_larger_supercell_eV": 0.15}]}, "(0/−1)": {"r²SCAN's_level_as_percent_of_HSE06's_gap": 90, "G₀W₀'s_level_above_its_valence_band_eV": 1.9, "as_percent_of_its_gap": 88, "steps": [{"from_charge": -1, "to_charge": 0, "G₀W₀'s_level_with_the_atoms_held_eV": 1.5, "r²SCAN's_relaxation_energy_eV": 0.29, "change_in_a_larger_supercell_eV": 0.11}]}}}}, "HSE06": {"method": {"name": "HSE06 supercell at one k-point, with the atoms relaxed from where r²SCAN left them after a search in PBEsol, and corrected for its size, with r²SCAN's changes of energy in a larger supercell of 128 atoms at four k-points", "program": "Our DFT code, after the semilocal runs in VASP 6.6.1, with our own scripts for the search, the relaxations and the size correction", "known_error": "As it's run here, against 33 measured levels of 4d and 5d metals on a site (21 in Si or Ge), this method was 0.12 eV off on average, or 10% of the gap (32% at worst), and mostly too high, where guessing mid-gap is 26% off. Any that it didn't find in the gap (6) count as at its edge. That passed our mark. The tests of the method as it's run here weren't blind: the calculation, and our rules for which values count, were refined after results on those cases had been seen, though nothing was fitted to them."}, "values": {"host_band_gap_eV": 1.96, "stable_charges": [1, 0, -1], "transition_levels": [{"charges": "+1/0", "above_valence_band_eV": 1.16, "below_conduction_band_eV": 0.8}, {"charges": "0/-1", "above_valence_band_eV": 1.64, "below_conduction_band_eV": 0.32}], "capture_of_a_carrier": {"check_of_the_relaxation_energy": {"method": "r²SCAN in VASP, on its own structures, corrected for each cell's size", "in_the_first_supercell_at_one_k_point_eV": 0.28, "in_128_atoms_with_four_k_points_eV": 0.22, "note": "If the defect's level is nearly degenerate, those four can hide a real Jahn–Teller distortion, and that cell's value may itself be too low."}, "charge_before": 0, "captures": "hole", "zero_phonon_line_eV": 1.16, "relaxation_energy_eV": 0.33, "mean_phonon_energy_meV": 46, "huang_rhys_factor": 7.2, "classical_barrier_to_nonradiative_capture_eV": 0.52, "emission_peak_if_radiative_eV": 0.83, "emission_width_at_300_K_eV": 0.34}}}, "DD-RSH-CAM": {"method": {"name": "DD-RSH-CAM supercell at one k-point, with the atoms relaxed from where r²SCAN left them after a search in PBEsol, and corrected for its size, with r²SCAN's changes of energy in a larger supercell of 128 atoms at four k-points", "program": "Our DFT code, after the semilocal runs in VASP 6.6.1, with our own scripts for the search, the relaxations and the size correction", "known_error": "As it's run here, against 31 measured levels of 4d and 5d metals on a site (21 in Si or Ge), this method was 0.17 eV off on average, or 13% of the gap (32% at worst), and mostly too high, where guessing mid-gap is 25% off. Any that it didn't find in the gap (6) count as at its edge. That passed our mark. It gave no value for 2 more. The tests of the method as it's run here weren't blind: the calculation, and our rules for which values count, were refined after results on those cases had been seen, though nothing was fitted to them."}, "values": {"host_band_gap_eV": 1.95, "stable_charges": [1, 0, -1], "transition_levels": [{"charges": "+1/0", "above_valence_band_eV": 1.2, "below_conduction_band_eV": 0.75}, {"charges": "0/-1", "above_valence_band_eV": 1.66, "below_conduction_band_eV": 0.29}], "capture_of_a_carrier": {"check_of_the_relaxation_energy": {"method": "r²SCAN in VASP, on its own structures, corrected for each cell's size", "in_the_first_supercell_at_one_k_point_eV": 0.28, "in_128_atoms_with_four_k_points_eV": 0.22, "note": "If the defect's level is nearly degenerate, those four can hide a real Jahn–Teller distortion, and that cell's value may itself be too low."}, "charge_before": 0, "captures": "hole", "zero_phonon_line_eV": 1.2, "relaxation_energy_eV": 0.32, "mean_phonon_energy_meV": 45, "huang_rhys_factor": 7.1, "classical_barrier_to_nonradiative_capture_eV": 0.61, "emission_peak_if_radiative_eV": 0.88, "emission_width_at_300_K_eV": 0.34}}}}, "formation_energy_from_the_elements_in_mid_gap": {"about": "The guest comes from its element at 0 K, and any atom that it replaces returns to its own, so no compound limits their chemical potentials. The Fermi level is in the middle of HSE06's gap, and each method has its own lowest charge there. The elements have r²SCAN's structures and magnetic orders in each method, but for weak moments and moves worth under 0.05 eV, and any change that r²SCAN found in a larger supercell is added in each. Unless it's noted otherwise, the r²SCAN and rev-vdW-DF2 values are VASP's, shifted by our DFT code's difference from it on single points in r²SCAN. The HSE06 value comes from the same code and supercells as its levels, with no dispersion forces. The rev-vdW-DF2 value comes from single points in VASP on r²SCAN's structures and spins, at each charge within 0.5 eV of the lowest in r²SCAN. HSE06's and rev-vdW-DF2's formation energies haven't been checked against measurements. HSE06's value rests on elemental Ru, and a hybrid is poorly suited to a metal with partly filled d bands.", "r²SCAN": {"program": "VASP, shifted towards our DFT code", "charge": 1, "energy_eV": 2.82}, "HSE06": {"program": "our DFT code", "charge": 1, "energy_eV": 2.7, "by_charge_with_fermi_level_at_valence_band_top_eV": {"+1": 1.72, "0": 2.88, "−1": 4.52}}, "rev-vdW-DF2": {"program": "VASP, shifted towards our DFT code", "charge": 1, "energy_eV": 3.08}, "agreement": {"on_the_sign": "they agree", "spread_eV": 0.38, "spread_as_percent_of_the_mean_size": 13}}, "explaining_quantities": {"about": "These are for the first supercell, and the charges that came out stable, except those whose energy is only an estimate. Each functional relaxes from the last one's structure, and stops once it's predicted to gain under 8 meV more (16 in r²SCAN, after its first step), so distances may be a few hundredths of an Å off its own minimum, or still the last one's. One k-point can split bonds that should be equal, by as much as 6% for a soft centre in a narrow gap, and so a splitting of that size doesn't show a real distortion. A guest's move off its site may be false too. Orbitals are Kohn–Sham ones at the supercell's one k-point, which misses the band edges, and count from that functional's own valence-band top with no correction for the cell's charge, so they aren't transition levels. The nearest atoms needn't all be bonded.", "host_band_edges_on_r²SCAN's_structure_with_the_mean_potentials_aligned": {"r²SCAN": {"valence_band_top_eV": 0.0, "conduction_band_bottom_eV": 1.44}, "HSE06": {"valence_band_top_eV": -0.38, "conduction_band_bottom_eV": 1.58}}, "host_static_permittivity_in_r²SCAN_principal_values": [8.8, 8.8, 8.8], "r²SCAN": {"moments_and_shares": "within VASP's atomic spheres", "nearest_atoms_of_the_replaced_atom_Å": {"P": [1.96, 1.96, 1.97, 1.97]}, "by_charge": {"+1": {"no_atom_moved_in_this_functional": true, "nearest_atoms_Å": {"P": [2.17, 2.17, 2.18, 2.19]}, "guest_off_its_site_Å": 0.07, "largest_move_of_a_host_atom_Å": 0.25, "the_cell's_moment_μB": 0, "highest_filled_orbital": {"eV": -0.57, "percent_on_the_guest": 6}, "lowest_empty_orbital": {"eV": 1.18, "percent_on_the_guest": 53}}, "0": {"no_atom_moved_in_this_functional": true, "nearest_atoms_Å": {"P": [2.17, 2.17, 2.17, 2.17]}, "guest_off_its_site_Å": 0.12, "largest_move_of_a_host_atom_Å": 0.27, "the_cell's_moment_μB": 1, "moment_on_the_guest_μB": 0.36, "highest_filled_orbital": {"eV": 0.71, "percent_on_the_guest": 50}, "lowest_empty_orbital": {"eV": 1.33, "percent_on_the_guest": 51}}, "-1": {"no_atom_moved_in_this_functional": true, "nearest_atoms_Å": {"P": [2.14, 2.15, 2.18, 2.18]}, "guest_off_its_site_Å": 0.33, "largest_move_of_a_host_atom_Å": 0.42, "the_cell's_moment_μB": 0, "highest_filled_orbital": {"eV": 0.82, "percent_on_the_guest": 50}, "lowest_empty_orbital": {"eV": 1.89, "percent_on_the_guest": 38}}}}, "HSE06": {"moments_and_shares": "Hirshfeld's and Voronoi's, in our DFT code", "nearest_atoms_of_the_replaced_atom_Å": {"P": [1.96, 1.96, 1.97, 1.97]}, "by_charge": {"+1": {"nearest_atoms_Å": {"P": [2.15, 2.15, 2.18, 2.18]}, "guest_off_its_site_Å": 0.08, "largest_move_of_a_host_atom_Å": 0.24, "the_cell's_moment_μB": 0, "highest_filled_orbital": {"eV": -0.63, "percent_on_the_guest": 3}, "lowest_empty_orbital": {"eV": 1.74, "percent_on_the_guest": 29}}, "0": {"nearest_atoms_Å": {"P": [2.15, 2.15, 2.16, 2.16]}, "guest_off_its_site_Å": 0.13, "largest_move_of_a_host_atom_Å": 0.26, "the_cell's_moment_μB": 1, "moment_on_the_guest_μB": 0.36, "highest_filled_orbital": {"eV": 0.66, "percent_on_the_guest": 27}, "lowest_empty_orbital": {"eV": 1.85, "percent_on_the_guest": 27}}, "-1": {"nearest_atoms_Å": {"P": [2.14, 2.17, 2.17]}, "guest_off_its_site_Å": 0.33, "largest_move_of_a_host_atom_Å": 0.4, "the_cell's_moment_μB": 0, "highest_filled_orbital": {"eV": 0.76, "percent_on_the_guest": 26}, "lowest_empty_orbital": {"eV": 2.47, "percent_on_the_guest": 15}}}}, "DD-RSH-CAM": {"moments_and_shares": "Hirshfeld's and Voronoi's, in our DFT code", "nearest_atoms_of_the_replaced_atom_Å": {"P": [1.96, 1.96, 1.97, 1.97]}, "by_charge": {"+1": {"nearest_atoms_Å": {"P": [2.16, 2.16, 2.18, 2.18]}, "guest_off_its_site_Å": 0.08, "largest_move_of_a_host_atom_Å": 0.24, "the_cell's_moment_μB": 0, "highest_filled_orbital": {"eV": -0.63, "percent_on_the_guest": 3}, "lowest_empty_orbital": {"eV": 1.83, "percent_on_the_guest": 28}}, "0": {"nearest_atoms_Å": {"P": [2.16, 2.16, 2.16, 2.16]}, "guest_off_its_site_Å": 0.12, "largest_move_of_a_host_atom_Å": 0.26, "the_cell's_moment_μB": 1, "moment_on_the_guest_μB": 0.38, "highest_filled_orbital": {"eV": 0.65, "percent_on_the_guest": 26}, "lowest_empty_orbital": {"eV": 1.94, "percent_on_the_guest": 26}}, "-1": {"nearest_atoms_Å": {"P": [2.14, 2.16, 2.17]}, "guest_off_its_site_Å": 0.33, "largest_move_of_a_host_atom_Å": 0.4, "the_cell's_moment_μB": 0, "highest_filled_orbital": {"eV": 0.75, "percent_on_the_guest": 24}, "lowest_empty_orbital": {"eV": 2.5, "percent_on_the_guest": 13}}}}}, "structure": {"host": {"relaxed_in": "r²SCAN", "relaxed_by": "our DFT code", "cell": {"a": 4.536}, "sites": [["B", "4a", 0, 0, 0], ["P", "4c", 0.25, 0.25, 0.25]], "starting_structure": "a measured one from the Crystallography Open Database"}, "defect_in_r²SCAN": {"supercell_vectors_Å": [[-6.804, 0.0, 6.804], [0.0, 6.804, 6.804], [-6.804, 6.804, 0.0]], "the_16_nearest_atoms_from_the_guest_by_charge_Å": {"+1": [["P", 1.28, 1.28, 1.2], ["P", -1.28, -1.28, 1.2], ["P", 1.24, -1.23, -1.31], ["P", -1.23, 1.24, -1.31], ["B", -2.3, 0.02, 2.22], ["B", 2.3, -0.02, 2.22], ["B", 0.02, -2.3, 2.22], ["B", -0.02, 2.3, 2.22], ["B", 2.29, -2.29, -0.08], ["B", -2.29, -2.29, -0.1], ["B", 2.29, 2.29, -0.1], ["B", -2.29, 2.29, -0.08], ["B", -0.01, -2.28, -2.36], ["B", -2.28, -0.02, -2.36], ["B", 2.28, 0.02, -2.36], ["B", 0.01, 2.28, -2.36]], "0": [["P", 1.3, -1.31, -1.12], ["P", -1.31, 1.31, -1.12], ["P", 1.21, 1.21, 1.33], ["P", -1.21, -1.21, 1.33], ["B", 2.29, 0.0, -2.16], ["B", -2.29, 0.0, -2.16], ["B", 0.01, -2.3, -2.17], ["B", -0.01, 2.3, -2.17], ["B", -2.28, -2.28, 0.1], ["B", 2.28, 2.28, 0.1], ["B", 2.31, -2.31, 0.12], ["B", -2.31, 2.31, 0.12], ["B", 2.28, -0.01, 2.4], ["B", 0.0, 2.28, 2.4], ["B", -2.28, 0.01, 2.4], ["B", 0.0, -2.28, 2.4]], "-1": [["P", 1.38, -1.39, -0.87], ["P", -1.35, 1.37, -0.96], ["P", -1.08, -1.21, 1.46], ["P", 1.21, 1.09, 1.45], ["B", -2.25, -0.04, -1.96], ["B", 0.04, 2.27, -1.97], ["B", 2.36, -0.08, -1.95], ["B", 0.09, -2.37, -1.95], ["B", -2.21, -2.33, 0.31], ["B", 2.33, 2.21, 0.31], ["B", -2.28, 2.29, 0.34], ["B", 2.38, -2.38, 0.33], ["B", -2.2, -0.06, 2.58], ["B", 0.07, 2.2, 2.58], ["P", -1.06, -1.18, -3.05], ["P", 1.18, 1.07, -3.05]]}}}, "notes": {"on all the methods": ["Charges from +1 to −3 were calculated, in a supercell of 54 atoms whose images lie 9.6 Å apart. There, at one mean-value k-point, away from Γ, VASP relaxed 30 defect structures with PBEsol, and then, with r²SCAN, the best at each charge that the defect held. A relaxation stops, often at its first step in the second functional, once it is predicted to gain under 4 meV more in the first or 8 meV in the second (16 after its first step), and that gain is counted. One that runs out of steps may have up to 50 meV left. The size correction (after Kumagai and Oba) uses a static permittivity of 8.8. Of the structures in PBEsol, 12 began from random distortions, at charges of +1, 0 and −1. Where PBEsol left other forms near the best there, the lowest few were relaxed in r²SCAN too. That stage found no clearly lower state that is counted.", "Only the nearest neighbours are listed, so longer bonds may be left out.", "Every value leaves out spin–orbit coupling, which in r²SCAN hardly changes the host's gap.", "The host was relaxed with its symmetry kept. On a coarser k-mesh that both codes took, VASP's gap with the supercell's PAW files differs from our DFT code's in HSE06 by −0.009 eV (−0.5%), and in DD-RSH-CAM by +0.012 eV (+0.6%).", "DD-RSH-CAM's share of exact exchange comes from the electronic permittivity in r²SCAN, and wasn't made self-consistent. Fitted to the screening in the random-phase approximation on r²SCAN's bands, its inverse range is 1.42 Å⁻¹.", "The search can still miss a lower structure. In 91 settled defects of a random sample, twelve further random starting structures at each charge that they held lowered the least energy at some Fermi level by over 0.1 eV in 11, in r²SCAN's first supercell. The median of those falls was 0.4 eV (17% of the gap), and the largest 1.9 eV. Counting unstable charges too, 27 of 424 states fell by over 0.1 eV. This record's values include no such further random structures.", "To scale any error here, 0.1 eV is 5.1% of this crystal's gap in HSE06. The tests and other runs of ours that the methods' notes cite mostly used earlier builds of the programs."], "on r²SCAN": ["Aligned by the mean electrostatic potential, HSE06's valence-band top lies 0.38 eV below r²SCAN's, and its conduction-band bottom 0.14 eV above r²SCAN's, whose gap is 1.44 eV with the supercell's settings. Unless it is said below, a deep level stays put while those edges move, so its depth changes by that edge's shift.", "With r²SCAN, VASP also relaxed the states that are stable or nearly so in a larger supercell, of 128 atoms whose images lie 12.8 Å apart, and corrected them likewise. That changed their energies by −0.12 eV at +1, +0.04 eV at 0 and +0.14 eV at −1. In that cell they and the perfect crystal were last relaxed with four k-points in place of one, which by itself changed their energies by up to 0.24 eV. The results include those changes, while the structures and the relaxation that follows a capture are the first cell's. Any other charge takes the change of the nearest one that was repeated. Counting from the valence-band top, the first cell alone gave (+1/0) at 1.12 eV; (0/−1) at 1.66 eV. A still larger cell might move (+1/0), (0/−1) and the formation energy by up to as much again, either way.", "At a charge of −1, it has 4 P at 2.14 to 2.18 Å, where B had 4 P at 1.96 Å, and lies 0.3 Å off the site. At a charge of 0, with one unpaired electron and 54% of the atoms' spin on one Ru, it has 4 P at 2.17 Å, where B had 4 P at 1.96 Å. At a charge of +1, it has 4 P at 2.18 Å, where B had 4 P at 1.96 Å.", "At a charge of 0 the defect can capture a hole from the valence-band top, which frees 1.27 eV. The atoms then move, by 2.2 amu^½ Å in mass-weighted distance, and give 0.28 eV to phonons, so the emission peaks at 0.98 eV. By the forces that set off that motion, the phonons' mean energy is 42 meV, and so the Huang–Rhys factor is 6.7. That makes the band 0.26 eV wide at half its height in the cold, and 0.31 eV at 300 K. The two states' parabolas cross 0.85 eV up, which is the classical barrier to capture without light. Any error in HSE06's gap passes into these energies. Stiff modes rule the phonons' mean energy, so the Huang–Rhys factor is a lower bound. This isn't the light of a transition within Ru's own d or f shells, which wasn't calculated. In our tests of an earlier version of this method in GaN, emission peaks were 0.15 to 0.9 eV too low, or 4 to 26% of its gap.", "Where Ru has a partly filled d or f shell, its levels are less sure, since r²SCAN misplaces such a shell.", "With the Fermi level at the valence-band top, the formation energy is 11.65 eV at a charge of −3. By these runs that charge is never stable, and in a larger cell the defect may not keep it.", "The chemical potentials rest on energies at 0 K in r²SCAN, by our DFT code, of the elements, the host and any competing phases, each relaxed within its symmetry and searched for lower magnetic states in small cells. Those phases were picked from lists of known and predicted crystals by earlier calculations and learned potentials' estimates, so one may have been missed. Unmeasured cells that seem to be only the host with a little of the guest weren't counted."], "on HSE06": ["Our DFT code then relaxed the perfect cell and five of the defect's structures in HSE06, on the same lattice. The perfect cell's atoms hardly moved. The valence-band top is the perfect cell's highest level, moved by HSE06's step from its k-point to the true top, and the gap of 2.0 eV is HSE06's by our DFT code.", "At each structure's end our DFT code searched for a lower electronic state, with the net spin free. The atoms were held in that search, so it can miss a state that is lower only once they have moved. For the states that count it found none more than 0.03 eV lower.", "With r²SCAN, VASP also relaxed the states that are stable or nearly so in a larger supercell, of 128 atoms whose images lie 12.8 Å apart, and corrected them likewise. That changed their energies by −0.12 eV at +1, +0.04 eV at 0 and +0.14 eV at −1. In that cell they and the perfect crystal were last relaxed with four k-points in place of one, which by itself changed their energies by up to 0.24 eV. HSE06 wasn't run in that cell, and its energies at those charges are given the same changes. A still larger cell might move a level by up to as much again, either way. Any other charge takes the change of the nearest one that was repeated.", "As the Fermi level rises through the gap, the defect's charge goes from +1 to 0, then −1. (+1/0) lies 1.16 eV above the valence-band top and 0.80 eV below the conduction-band bottom. (0/−1) lies 1.64 eV above the valence-band top and 0.32 eV below the conduction-band bottom.", "Counting from the valence-band top, the study from r²SCAN's energies, in the same gap, has (+1/0) at 1.27 eV; (0/−1) at 1.76 eV.", "At a charge of 0, with one unpaired electron and 36% of the atoms' spin on one Ru, it has 4 P at 2.16 Å, where B had 4 P at 1.96 Å. At a charge of +1, it has 4 P at 2.15 to 2.18 Å, where B had 4 P at 1.96 Å.", "The defect's own relaxation in HSE06 gained 0.00 eV at +1, 0.00 eV at 0, 0.01 eV at −1, 0.01 eV at −2 and 0.01 eV at −3.", "At a charge of 0 the defect can capture a hole from the valence-band top, which frees 1.16 eV. The atoms then move, by 2.4 amu^½ Å in mass-weighted distance, and give 0.33 eV to phonons, so the emission peaks at 0.83 eV. By the forces that set off that motion, the phonons' mean energy is 46 meV, and so the Huang–Rhys factor is 7.2. That makes the band 0.29 eV wide at half its height in the cold, and 0.34 eV at 300 K. The two states' parabolas cross 0.52 eV up, which is the classical barrier to capture without light. Any error in HSE06's gap passes into these energies. Stiff modes rule the phonons' mean energy, so the Huang–Rhys factor is a lower bound. This isn't the light of a transition within Ru's own d or f shells, which wasn't calculated. This hybrid's light, as it's calculated here, wasn't checked against measurement.", "Where Ru has a partly filled d or f shell, its levels are less sure, since its starting structures and spins come from semilocal functionals, and a hybrid too can misplace such a shell."], "on DD-RSH-CAM": ["Our DFT code then relaxed the perfect cell and five of the defect's structures in DD-RSH-CAM, on the same lattice. The perfect cell's atoms hardly moved. The valence-band top is the perfect cell's highest level, moved by DD-RSH-CAM's step from its k-point to the true top, and the gap of 2.0 eV is DD-RSH-CAM's by our DFT code. DD-RSH-CAM's share of exact exchange falls from 100% at short range to 11% at long range, which is the inverse of the crystal's electronic permittivity, and is half way between at 0.3 Å.", "At each structure's end our DFT code searched for a lower electronic state, with the net spin free. The atoms were held in that search, so it can miss a state that is lower only once they have moved. For the states that count it found none more than 0.03 eV lower.", "With r²SCAN, VASP also relaxed the states that are stable or nearly so in a larger supercell, of 128 atoms whose images lie 12.8 Å apart, and corrected them likewise. That changed their energies by −0.12 eV at +1, +0.04 eV at 0 and +0.14 eV at −1. In that cell they and the perfect crystal were last relaxed with four k-points in place of one, which by itself changed their energies by up to 0.24 eV. DD-RSH-CAM wasn't run in that cell, and its energies at those charges are given the same changes. A still larger cell might move a level by up to as much again, either way. Any other charge takes the change of the nearest one that was repeated.", "As the Fermi level rises through the gap, the defect's charge goes from +1 to 0, then −1. (+1/0) lies 1.20 eV above the valence-band top and 0.75 eV below the conduction-band bottom. (0/−1) lies 1.66 eV above the valence-band top and 0.29 eV below the conduction-band bottom.", "Counting from the valence-band top, the study from r²SCAN's energies, in HSE06's gap of 2.0 eV, has (+1/0) at 1.27 eV; (0/−1) at 1.76 eV. That puts (+1/0) 0.69 eV and (0/−1) 0.20 eV below HSE06's conduction-band bottom.", "At a charge of 0, with one unpaired electron and 38% of the atoms' spin on one Ru, it has 4 P at 2.16 Å, where B had 4 P at 1.96 Å. At a charge of +1, it has 4 P at 2.17 Å, where B had 4 P at 1.96 Å.", "The defect's own relaxation in DD-RSH-CAM gained 0.01 eV at +1, 0.01 eV at 0, 0.02 eV at −1, 0.01 eV at −2 and 0.01 eV at −3.", "At a charge of 0 the defect can capture a hole from the valence-band top, which frees 1.20 eV. The atoms then move, by 2.3 amu^½ Å in mass-weighted distance, and give 0.32 eV to phonons, so the emission peaks at 0.88 eV. By the forces that set off that motion, the phonons' mean energy is 45 meV, and so the Huang–Rhys factor is 7.1. That makes the band 0.28 eV wide at half its height in the cold, and 0.34 eV at 300 K. The two states' parabolas cross 0.61 eV up, which is the classical barrier to capture without light. Any error in DD-RSH-CAM's gap passes into these energies. Stiff modes rule the phonons' mean energy, so the Huang–Rhys factor is a lower bound. This isn't the light of a transition within Ru's own d or f shells, which wasn't calculated. This hybrid's light, as it's calculated here, wasn't checked against measurement.", "Where Ru has a partly filled d or f shell, its levels are less sure, since its starting structures and spins come from semilocal functionals, and a hybrid too can misplace such a shell."]}, "run_times": ["HSE06 single point, with a search for lower states, in our DFT code, 2 runs (54 atoms): 26 to 62 s each on 8 vCPUs (AMD EPYC, Intel Xeon).", "HSE06 relaxation, with a search for lower states, in our DFT code, 7 runs (54 atoms): 27 to 177 s each on 8 vCPUs (AMD EPYC, Intel Xeon).", "HSE06 band edges of the host in our DFT code (2 atoms): 5 s on 16 vCPUs (AMD EPYC).", "DD-RSH-CAM single point, with a search for lower states, in our DFT code, 2 runs (54 atoms): 42 to 61 s each on 8 vCPUs (AMD EPYC, Intel Xeon).", "DD-RSH-CAM relaxation, with a search for lower states, in our DFT code, 7 runs (54 atoms): 44 to 324 s each on 8 vCPUs (AMD EPYC, Intel Xeon).", "DD-RSH-CAM band edges of the host in our DFT code (2 atoms): 6 s on 16 vCPUs (AMD EPYC).", "HSE06 single point of a reference in our DFT code, 2 runs (2 to 12 atoms): 17 to 35 s each on 8 vCPUs (AMD EPYC).", "r²SCAN single point, with a search for lower states, in our DFT code, 4 runs (54 atoms): 26 to 30 s each on 8 vCPUs (AMD EPYC, Intel Xeon).", "r²SCAN single point of a reference in our DFT code, 2 runs (2 to 12 atoms): 4 to 6 s each on 8 vCPUs (AMD EPYC).", "G₀W₀ of the host in our DFT code (2 atoms): 14 s on 16 vCPUs (Intel Xeon).", "G₀W₀ of a doped supercell in our DFT code, 2 runs (54 atoms): 29 to 72 s each on 16 vCPUs (AMD EPYC, Intel Xeon)."]}